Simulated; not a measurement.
{"formula": "YZnPO", "space_group": "R-3m", "property": "point defect", "of": {"defect": "N on O's site"}, "method": {"name": "HSE06 supercell at one k-point, with the atoms held where r²SCAN left them after a search in PBEsol, and corrected for its size", "program": "VASP 6.6.1, with our DFT code for the band gap and the permittivities, and pydefect 0.10.1 for the correction", "known_error": "Only two deep acceptors' levels were checked, which were 0.06 and 0.13 eV deeper than measured."}, "notes": ["Charges from +1 to −1 were calculated, in a supercell of 56 atoms whose images lie 10.3 Å apart. There, at one mean-value k-point, away from Γ, VASP relaxed ten defect structures with PBEsol, and then, with r²SCAN, the best at each charge that the defect held. A relaxation stops, often at its first step in the second functional, once it is predicted to gain under 4 meV more in the first or 8 meV in the second, and that gain is counted. One that runs out of steps may have up to 50 meV left. The size correction (after Kumagai and Oba) uses a static permittivity of 16 to 21 by axis.", "Only the nearest neighbours are listed, so longer bonds may be left out.", "A shallow level's depth isn't the hybrid's own, since the model takes its mass and permittivity from the study in r²SCAN.", "The remaining notes are on the crystal's structure and ground state.", "The gap in r²SCAN is typically 20 to 30% too narrow, by our tests."], "caution": "Some of these results are doubtful; see the notes after them.", "structure": {"cell": {"a": 3.875, "c": 30.299}, "sites": [["Y", "6c", 0, 0, 0.1203], ["Zn", "6c", 0, 0, 0.3037], ["P", "6c", 0, 0, 0.3877], ["O", "6c", 0, 0, 0.1945]], "relaxed_in": "r²SCAN", "starting_structure": "a calculated one from the Materials Project"}, "values": {"host_band_gap_eV": 2.04, "stable_charges": [0, -1], "transition_levels": [{"charges": "0/-1", "above_valence_band_eV": 0.02, "below_conduction_band_eV": 2.02, "kind": "shallow acceptor"}]}, "ground_state": {"method": "r²SCAN", "program": "our DFT code", "energy_above_hull_meV_per_atom": 0, "magnetic_order": "none"}, "notes_on_the_results": {"notes": ["VASP then ran HSE06 on two of the defect's structures and on the perfect cell, with the atoms held. Those are the states that were stable in r²SCAN or might become so, and the hybrid hasn't tested any other charge. The valence-band top is the perfect cell's highest level, moved by r²SCAN's step from its k-point to the true top, and the gap of 2.0 eV is HSE06's by our DFT code.", "As the Fermi level rises through the gap, the defect's charge goes from 0 to −1. (0/−1) is shallow: no deeper state of its hole was found, and a hydrogen-like model with a calculated band mass of 0.53 free-electron masses binds it by roughly 0.023 eV. No positive state was found to be stable in the gap.", "Counting from the valence-band top, the study from r²SCAN's energies, in the same gap, has (0/−1) shallow, about 0.023 eV from the valence-band top by a hydrogen-like model.", "At a charge of −1, it has 4 Y at 2.21 to 2.26 Å, where O had 4 Y at 2.25 to 2.31 Å.", "In HSE06 some of the charge is in a band at a charge of 0, so that state is left out.", "These further numbers aren't settled. A state at a charge of 0 isn't counted, since some of the charge is in a band. If it is counted, then by HSE06's own states, at 0 and −1, (0/−1) lies 0.07 eV above the valence-band top. The energy of so spread a hole depends on the cell. At its one k-point, the perfect crystal's highest filled level lies 0.23 eV below the valence-band top, and the hole gains up to 0.14 eV by exchange with itself.", "The remaining notes are on the crystal's structure and ground state.", "Learned potentials relaxed some other structures of this formula and put them higher, and DFT didn't calculate them, so one may still be lower."]}, "run_times": {"this_property": ["Our DFT code, r²SCAN single point (8 atoms, 100 k-points): 6 s on 4 vCPUs (AMD EPYC).", "Our DFT code, HSE06 single point with band energies (8 atoms, 100 k-points, bands at 2 k-points): 32 s on 16 vCPUs (AMD EPYC).", "Our DFT code, r²SCAN single point with band energies (8 atoms, 169 k-points, bands at 4 k-points): 7 s on 4 vCPUs (AMD EPYC).", "Our DFT code, r²SCAN DFPT Γ-point phonons, permittivity and Born charges with their ground state (8 atoms, 121 k-points, further k-points of its own for the field's response): 25 s on 16 vCPUs (AMD EPYC).", "pydefect, finite-size charge corrections, 10 runs: 2 to 3 s each on 4 vCPUs (AMD EPYC), summing to 23 s.", "Its runs, timed or not, include those on the perfect crystal, and the semilocal search for the defect's structures."]}}